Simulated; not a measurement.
{"formula": "Sr3Fe2O5", "space_group": "Cmmm", "property": "surface energy and band edges", "of": {"face": "(1 1 0)", "terminations": ["half a plane of Sr, with O at 0.37 Å, Sr at 0.75 Å and O at 1.13 Å beneath it as cut", "half a plane of Sr, with O at 0.48 Å beneath it as cut"]}, "method": {"name": "r²SCAN+U (U = 2.5 eV on Fe) on a slab", "program": "dft", "known_error": "Magnets with a gap are untested, and on ten faces of other crystals ionisation energies were on average 0.8 eV too low in r²SCAN and 0.4 eV off in HSE06, and up to 1.7 and 1.1 too low. No slab in those tests had a U."}, "notes": ["The slab was started in the crystal's magnetic order, and no other was tried at the face.", "The moments are sizes, for each element's outermost atoms, however deep those lie. Each is within a sphere whose radius is about 0.4 of its atom's shortest bond, so a change in that bond at the face changes the value by that alone.", "The cut leaves half of one plane on each side, and a face that ends in a whole plane can have very different values.", "The cut breaks 22.4 Sr–O (2.55 to 3.02 Å) and 5.6 Fe–O (2.02 Å) bonds per nm², for the two new faces together.", "The slab's two sides differ, so its energy and stress are their means, and any pair of numbers is in the order of the terminations.", "In the slab's middle, the orbitals that have a U started from the crystal's own filling. Near its faces they went on from a thinner slab's, which had started from that too. The free atoms were slightly shaken. The outer ions' other fillings weren't searched, and one may lie lower.", "The slab is bare and stoichiometric. A learned potential (PET-OMat) chose its cut and starting positions, from which r²SCAN+U relaxed it, with its middle held. A reconstruction may have been missed.", "The remaining notes are on the crystal's structure and ground state.", "A real form can lie above another if it is made at high pressure or temperature. DFT can also misrank two forms, as r²SCAN puts rutile above anatase, and hcp Co above bcc.", "In our tests on oxides, the gap in r²SCAN with a U missed measured ones by 0.5 eV on average, and was about as often too wide as too narrow.", "r²SCAN+U can choose the wrong magnetic order, or give one to a crystal that really has none."], "caution": "Some of these results are doubtful; see the notes after them.", "structure": {"cell": {"a": 4.047, "b": 20.872, "c": 3.361}, "sites": [["Sr", "2a", 0, 0, 0], ["Sr", "4i", 0, 0.1878, 0], ["Fe", "4j", 0, 0.4035, 0.5], ["O", "2c", 0.5, 0, 0.5], ["O", "4j", 0, 0.0958, 0.5], ["O", "4j", 0, 0.3083, 0.5]], "relaxed_in": "r²SCAN+U (U = 2.5 eV on Fe)", "starting_structure": "a calculated one from the Materials Project", "slab": {"atoms": 100, "thickness_A": 19.9, "surface_cell": {"a": 6.72, "b": 10.63, "gamma": 90.0}}}, "values": {"mean_surface_energy_J_per_m2": null, "ionisation_energy_eV": [2.53, 3.55], "electron_affinity_eV": [1.09, 2.11], "mean_tensile_surface_stress_averaged_over_directions_N_per_m": 1.4, "outer_atoms_move_out_from_slab_middle_A": [{"Sr": -0.13}, {"Sr": -0.13}], "moment_within_spheres_of_topmost_atoms_μB": [{"Fe": 3.32}, {"Fe": 3.2}], "their_moment_within_spheres_in_the_crystal_μB": [{"Fe": 3.37}, {"Fe": 3.37}]}, "ground_state": {"method": "r²SCAN+U", "program": "dft", "energy_above_hull_meV_per_atom": 88, "magnetic_order": "antiferromagnetic"}, "notes_on_the_results": {"notes": ["Those differ slightly, which adds to the error of any difference between the runs, and can by itself fail a check.", "Relaxed in a learned potential, the crystal would itself distort in this face's cell. That may have lowered the surface energy by up to 0.14 J/m², so it isn't given as a value. The slab's free planes may have distorted too, so its other values are less sure.", "A calculation of the band edges in HSE06 failed.", "The remaining notes are on the crystal's structure and ground state.", "Another structure of this formula, one from the Materials Project in space group Immm, lies 73 meV per atom below the crystal.", "The lowest calculated mixture of competing phases rests on the fitted energy of Fe, with which that metal's compounds are usually off by 0.1 eV for each of its atoms, and seldom by over 0.3. Alloys and other metal-rich compounds of Fe are left out in r²SCAN+U, and one of them might lower the mixture."]}, "run_times": {"this_property": ["The learned potential PET-OMat, first guess at the structure, which DFT may not use (20 atoms): 12 s on 4 vCPUs (AMD EPYC).", "The learned potential PET-OMat, screening and relaxations of candidate slabs, 5 runs: from 1.7 min (at most 96 atoms, 1 face) to 6.8 min (at most 200 atoms, 5 faces) on 16 vCPUs (AMD EPYC), summing to 17 min.", "r²SCAN+U relaxation in a fixed cell, 10 runs (spin-polarised): from 42 s (20 atoms, 42 k-points, 6 steps) to 6.6 min (100 atoms, 8 k-points, cell with vacuum, 6 steps) on 16 vCPUs (AMD EPYC), summing to 32 min.", "r²SCAN+U single point, 15 runs (spin-polarised): from 9 s (20 atoms, 54 k-points) to 4.0 min (120 atoms, 6 k-points, cell with vacuum) on 16 vCPUs (AMD EPYC), summing to 24 min.", "r²SCAN+U single point (20 atoms, 42 k-points, spin-polarised): 21 s on 4 vCPUs (AMD EPYC).", "r²SCAN+U single point with band energies, 4 runs (spin-polarised, cell with vacuum): from 6.2 min (100 atoms, 6 k-points, bands at 17 k-points) to 11 min (120 atoms, 6 k-points, bands at 17 k-points) on 16 vCPUs (AMD EPYC), summing to 32 min.", "r²SCAN+U single point with band energies (20 atoms, 30 k-points, bands at 1 k-point, spin-polarised): 18 s on 4 vCPUs (AMD EPYC).", "HSE06 single point with band energies (20 atoms, 30 k-points, bands at 2 k-points, spin-polarised): 61 s on 16 vCPUs (AMD EPYC).", "HSE06 single point, with its SCF unconverged (60 atoms, 4 k-points, spin-polarised, cell with vacuum): 15 min on 16 vCPUs (AMD EPYC).", "HSE06 single point, unfinished, 2 runs (60 atoms, 4 k-points, spin-polarised, cell with vacuum): 10 to 20 h each on 16 vCPUs (AMD EPYC).", "r²SCAN+U relaxation in a fixed cell, with its SCF unconverged (80 atoms, 4 k-points, spin-polarised, cell with vacuum): 22 min on 16 vCPUs (AMD EPYC).", "r²SCAN+U relaxation in a fixed cell (80 atoms, 4 k-points, spin-polarised, cell with vacuum, 7 steps): 62 min on 32 vCPUs (AMD EPYC).", "HSE06 single point (80 atoms, 2 k-points, spin-polarised, cell with vacuum): 45 min on 32 vCPUs (Intel Xeon).", "Together these used 575 vCPU-hours.", "These runs were for 5 cuts of its faces together."]}}